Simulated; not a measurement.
{"material": "amorphous Fe₆₄B₂₂Si₁₄", "nominal_atomic_percent": {"B": 22.0, "Fe": 64.0, "Si": 14.0}, "how_its_cells_were_made": "The learned potential PET-OMat-S 1.0 cooled 4 melts of about 100 atoms (starting temperature 2500 to 2600 K) at 68 to 71 K/ps, with its pressure corrected to DFT's, to 45% of their starting temperature, and then to 300 K in a few ps. VASP, in r²SCAN at one k-point, with collinear spin from a ferromagnetic start, then relaxed each glass's atoms and volume at 0 K. So fast a quench leaves more disorder than a real glass has, and the composition may really crystallise or unmix.", "cell": "Number 2 of 4. One cell's values scatter about the glass's.", "atoms_in_the_cell": {"B": 22, "Fe": 64, "Si": 14}, "structure": {"method": "A learned potential's quench, relaxed in r²SCAN by VASP.", "cubic_cell_side_angstrom": 10.108, "positions_angstrom": {"B": [[9.04, 1.52, 0.45], [3.1, 3.37, 8.09], [9.94, 2.22, 3.63], [1.88, 2.78, 5.69], [5.98, 2.34, 4.0], [4.17, 8.67, 7.8], [2.92, 7.67, 5.28], [5.72, 5.63, 7.85], [2.78, 1.4, 8.72], [7.11, 8.92, 5.85], [3.31, 9.12, 4.36], [7.02, 9.93, 2.27], [5.34, 5.07, 0.99], [5.74, 9.92, 1.07], [7.03, 0.63, 8.35], [5.62, 5.96, 6.1], [4.01, 0.28, 8.14], [1.05, 0.7, 8.67], [8.38, 7.11, 2.36], [2.26, 5.53, 3.21], [7.11, 7.92, 9.4], [6.17, 6.38, 4.52]], "Fe": [[5.45, 6.42, 2.58], [0.63, 0.01, 6.6], [4.07, 8.36, 0.95], [7.92, 5.56, 3.7], [2.46, 9.37, 9.08], [6.38, 4.23, 9.38], [5.99, 7.68, 7.51], [5.64, 0.0, 6.8], [2.64, 3.13, 10.1], [3.1, 9.55, 6.3], [3.78, 3.06, 4.66], [5.02, 2.16, 8.51], [0.42, 2.5, 1.64], [7.88, 9.8, 0.11], [8.97, 9.08, 2.56], [6.0, 2.23, 6.02], [7.35, 4.59, 6.55], [0.34, 6.37, 2.4], [4.48, 0.75, 4.53], [4.68, 4.13, 6.8], [5.6, 9.41, 9.22], [6.71, 8.06, 1.34], [6.92, 0.33, 4.32], [7.99, 8.92, 7.8], [1.91, 1.06, 4.73], [9.16, 1.28, 8.53], [1.19, 8.76, 4.37], [9.32, 4.07, 7.82], [5.48, 6.67, 9.85], [8.29, 1.49, 2.35], [5.1, 8.07, 5.22], [9.91, 2.5, 5.85], [9.79, 6.54, 7.4], [7.66, 6.89, 5.96], [1.75, 7.76, 7.14], [6.72, 1.72, 0.18], [3.13, 6.02, 1.05], [1.33, 2.48, 7.71], [5.42, 1.38, 2.37], [4.15, 0.86, 0.27], [1.17, 3.82, 4.01], [7.72, 6.15, 8.56], [3.99, 4.4, 2.6], [3.84, 5.68, 4.74], [3.8, 6.58, 6.97], [8.02, 2.96, 4.44], [1.39, 6.28, 4.97], [8.42, 3.49, 0.25], [3.1, 9.95, 2.54], [0.14, 9.97, 0.42], [2.15, 4.59, 6.5], [3.46, 1.81, 6.67], [7.18, 8.05, 3.82], [2.89, 2.24, 2.52], [3.11, 7.4, 3.14], [7.57, 5.65, 1.12], [5.88, 4.34, 4.51], [8.97, 7.64, 0.34], [1.17, 7.3, 9.94], [6.6, 3.66, 2.23], [0.79, 0.5, 2.72], [4.09, 4.83, 9.11], [8.05, 0.86, 6.38], [1.7, 5.19, 8.73]], "Si": [[0.06, 8.84, 8.53], [9.41, 7.37, 4.43], [1.35, 8.45, 1.82], [9.4, 0.37, 4.54], [3.26, 7.15, 9.09], [1.58, 4.39, 1.66], [9.56, 4.92, 5.52], [9.06, 4.0, 2.47], [0.41, 3.15, 9.6], [1.99, 1.0, 0.7], [4.81, 3.05, 0.75], [7.37, 2.68, 7.95], [9.65, 5.53, 9.79], [5.16, 9.0, 3.02]]}}, "density": {"method": "The volume that VASP's r²SCAN gave after the learned potential's quench.", "known_error": "Against 31 measured amorphous metals it was 3% high on average, and its root-mean-square error in a change was 9%.", "g_per_cm3": 6.76}}